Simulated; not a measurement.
{"formula": "Y2MgTe3", "space_group": "R-3c", "property": "Bader charges", "method": {"name": "r²SCAN+rVV10, with Bader's analysis of the density", "program": "our DFT code", "known_error": "In our tests on over 100 crystals, our DFT code's and VASP's mean charges of an element differed by 0.01 e in the median, and by about 0.3 e at most, in perchlorates, where our DFT code's match a calculation with all the electrons."}, "notes": ["A Bader charge is not an oxidation state: in a salt it's usually smaller, and in an alloy it also counts how the atoms share the space.", "Our own script averages the atoms' charges, and gives any maximum of the density on a bond between two like atoms of a non-metal or metalloid to those atoms.", "Electrons between the atoms, as in an electride, count as an atom's unless the density has a maximum there.", "The values leave out spin–orbit coupling."], "structure": {"cell": {"a": 7.673, "c": 20.637}, "sites": [["Y", "12c", 0, 0, 0.1656], ["Mg", "6b", 0, 0, 0], ["Te", "18e", 0.3351, 0, 0.25]], "relaxed_in": "r²SCAN+rVV10", "starting_structure": "a calculated one from the Alexandria database"}, "values": {"mean_charges_e": {"Y": 1.57, "Mg": 1.54, "Te": -1.56}, "mean_basin_volumes_Å3": {"Y": 17.4, "Mg": 7.8, "Te": 44.2}}, "ground_state": {"method": "r²SCAN+rVV10", "program": "our DFT code", "energy_above_hull_meV_per_atom": 111, "magnetic_order": "none"}, "run_times": {"this_property": ["Our DFT code, r²SCAN+rVV10 single point with Bader charges (12 atoms, 320 k-points): 21 s on 16 vCPUs (Intel Xeon)."]}}